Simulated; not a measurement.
{"material": "amorphous SiO₂/largely crystalline HfO₂ with an oxide layer of 75% Ge and 25% Al", "family": "dipole layers between amorphous silica and largely crystalline hafnia", "design": {"dopant": "Ge", "codopant": "Al", "share": 25}, "added_cations_1e14_per_cm2": {"Al": 1.81, "Ge": 5.44}, "method": "Learned potentials made this structure. NEP89 quenched the two films, and PET-MAD relaxed them, and then, with every mass set to 25 u, melted the middle of the stack at 5000 K, held it at 3200 K for 4.5 ps, cooled it to 1400 K in 9 ps and then to 100 K, and relaxed it. r²SCAN at 500 eV (PAW, Γ point, dipole correction) then relaxed it for up to 12 steps, towards 0.12 eV/Å. Atoms tagged 0 stayed where the potentials put them, and those tagged 2 moved as one body. The undoped stacks' and crystalline oxides' values were calculated beforehand in the DFT code, with the same PAW files. A threshold shift is the vacuum step of a blank, which is the same stack with a layer of HfO₂, less this stack's.", "check_against_measurements": "This method missed its check: for six elements, differences between mean shifts were 0.32 V off, where 0.25 was allowed and predicting no change gives 0.44. That supports a large change's direction, and not its size. The other quantities are unchecked. Measured with Al alone, in other stacks: +40 mV for each 10¹⁴/cm² (Suarez-Segovia et al., IEEE Electron Device Letters), and +0.12 V for 0.56 nm of its oxide (Zheng et al., IEEE Transactions on Electron Devices, 2022). No measured shift was compared for Ge.", "limits": "There is no silicon channel, gate metal or fixed charge, and the layer was put at the interface by hand. The potentials have no explicit long-range electrostatics. PET-MAD's energies favour large dipoles more than r²SCAN's do, so it probably exaggerates differences between layers. The slab's free faces can set its gap. The melt's height is fixed by an assumed volume for each oxide, which the added thickness mostly repeats.", "note": "This is one small glass. Its step scatters from glass to glass by 0.6 to 1.2 V, depending on the layer, so only the mean of many is a prediction. A state's shares are as the DFT code divides it among the atoms, and another division would give other shares.", "zero_of_the_shifts": "The blank only adds HfO₂ to HfO₂, which should shift nothing, yet its vacuum step lies 0.26 ± 0.05 V from that of the stack with no layer, for an unknown cause. So the zero of these shifts is unsure by about that much, and those from the blank were mostly more negative than the measured ones.", "threshold_shift_of_all_cells_V": {"mean": 0.017, "standard_error": 0.077, "cells": 126, "mean_from_the_stack_with_no_layer": 0.277}, "r2SCAN": {"vacuum_step_hafnia_less_silica_eV": 0.038, "slab_gap_eV": 3.656, "highest_filled_state_shares": {"O": 0.94, "Si": 0.0, "Hf": 0.04, "Al": 0.0, "Ge": 0.01}, "lowest_empty_state_shares": {"O": 0.61, "Si": 0.1, "Hf": 0.09, "Al": 0.02, "Ge": 0.19}, "threshold_shift_V": -1.305, "largest_force_left_eV_per_angstrom": 0.105, "dopants": {"Al": {"effective_coordination_number": 4.16, "oxygen_bond_angstrom": 1.826, "share_of_its_oxygens_on_Si": 0.62, "share_of_its_oxygens_on_Hf": 0.5}, "Ge": {"effective_coordination_number": 4.35, "oxygen_bond_angstrom": 1.793, "share_of_its_oxygens_on_Si": 0.22, "share_of_its_oxygens_on_Hf": 0.78}}, "Si_O_Si_bridges": 42, "oxygens_on_one_Si": 12, "O_O_bonds": 0}, "structure_from_the_learned_potentials": {"cell_angstrom": [10.5, 10.5, 29.0], "elements": "O O Si O O O O O O Si Si O Si Si Si O O O Si O O O Si O O O Si Si O O Si O O O Si O Si O O Si O O O O O Si O Si O Si Si O O Si Si Si O O O O O Si O O O O Si Si O O O O Hf O O Hf Hf O O Hf O O O Hf O O O O O O O O O Hf O O O Hf Hf O O Hf O Hf O O Hf O Hf O Hf O O O Hf O Hf Hf O O O O O Hf Hf O Hf Hf Hf Hf O O O O O O Hf O O O O Hf O O O O O Al O O O O O O O Ge Al O O Ge Ge Ge O O Ge O Ge", "tags": "01111011100000101111101111100001011011100010001001100011011011101101010121122121111122211211222211222111122221212111122222112112111111221122222211111111111111111111111", "positions_angstrom": [[4.499, 5.243, 8.096], [2.246, 2.56, 9.326], [6.873, 3.444, 11.397], [7.678, 8.949, 14.042], [6.636, 0.597, 15.526], [5.368, 9.921, 7.926], [10.419, 4.318, 12.655], [9.304, 10.313, 11.4], [0.295, 6.114, 9.894], [0.792, 3.009, 8.747], [7.914, 2.068, 6.472], [8.447, 5.785, 8.606], [2.76, 0.124, 5.732], [0.438, 2.083, 5.962], [9.235, 6.445, 9.798], [2.792, 8.955, 5.319], [1.945, 4.372, 11.06], [9.106, 8.089, 9.761], [1.609, 5.923, 10.815], [8.423, 5.885, 11.058], [2.742, 7.001, 10.351], [0.823, 3.657, 5.577], [6.844, 6.16, 11.374], [5.7, 0.933, 9.956], [9.599, 7.971, 12.372], [8.396, 3.021, 11.645], [9.939, 0.484, 12.778], [3.788, 9.513, 8.12], [1.086, 4.467, 8.028], [6.609, 2.054, 5.467], [2.963, 7.455, 6.149], [5.881, 6.29, 10.073], [4.731, 3.863, 5.842], [3.531, 1.941, 11.398], [5.326, 4.88, 9.474], [4.02, 1.155, 5.314], [2.999, 3.212, 10.571], [1.259, 6.472, 12.294], [6.873, 7.587, 12.111], [8.201, 5.135, 7.149], [9.337, 1.757, 5.719], [6.716, 5.608, 6.58], [0.205, 1.789, 12.232], [8.079, 3.522, 7.176], [2.84, 0.066, 7.351], [6.01, 0.874, 8.342], [6.579, 3.813, 9.782], [5.057, 2.26, 6.0], [9.622, 5.495, 6.378], [10.0, 3.144, 11.628], [4.996, 1.186, 11.457], [3.342, 8.028, 7.626], [1.396, 0.926, 5.272], [5.08, 5.308, 6.567], [2.569, 8.568, 10.806], [7.422, 6.04, 20.046], [7.493, 1.018, 7.663], [0.936, 8.887, 10.785], [6.443, 4.82, 12.189], [1.676, 6.366, 6.166], [4.228, 4.204, 10.387], [8.11, 7.706, 13.167], [10.265, 3.154, 9.984], [4.261, 6.503, 5.769], [3.391, 9.481, 9.76], [0.976, 6.944, 14.512], [0.707, 5.04, 6.516], [9.826, 8.87, 10.959], [0.707, 1.94, 7.544], [0.352, 9.838, 13.579], [5.08, 1.998, 7.613], [4.792, 10.464, 12.465], [9.085, 4.766, 22.189], [9.069, 0.106, 19.931], [8.849, 5.252, 20.061], [3.834, 2.18, 23.295], [7.334, 2.18, 23.297], [1.404, 8.418, 16.471], [5.582, 6.129, 23.67], [0.266, 6.247, 19.535], [8.092, 2.047, 17.789], [5.589, 10.426, 20.087], [1.906, 9.842, 20.058], [7.556, 5.793, 15.683], [0.33, 8.903, 21.913], [9.086, 3.324, 23.719], [3.833, 8.902, 21.91], [9.247, 9.726, 16.173], [3.891, 3.402, 18.831], [3.837, 6.18, 21.711], [8.781, 0.932, 13.812], [2.712, 8.724, 12.483], [7.328, 8.901, 21.912], [9.078, 10.015, 22.196], [7.331, 6.182, 21.711], [9.079, 0.88, 23.669], [2.225, 1.952, 19.78], [6.703, 2.576, 16.376], [5.581, 10.018, 22.199], [7.338, 3.652, 21.903], [2.082, 3.322, 23.713], [1.201, 6.334, 16.557], [2.757, 4.591, 13.807], [5.307, 10.02, 16.943], [9.942, 7.981, 18.946], [0.334, 6.183, 21.71], [5.586, 4.768, 22.188], [5.582, 0.884, 23.676], [0.33, 7.425, 23.299], [1.832, 3.844, 17.146], [3.832, 7.426, 23.299], [6.524, 7.443, 16.48], [9.077, 8.57, 23.724], [7.029, 9.792, 17.948], [0.462, 0.806, 19.53], [1.74, 4.762, 20.031], [8.436, 8.259, 17.714], [0.332, 2.179, 23.293], [2.081, 6.126, 23.666], [3.836, 3.65, 21.901], [2.082, 0.88, 23.666], [0.329, 0.932, 21.71], [4.219, 8.256, 17.419], [7.293, 0.892, 19.312], [7.328, 7.426, 23.3], [0.209, 1.749, 15.762], [0.904, 10.402, 15.721], [2.081, 10.014, 22.194], [10.211, 3.345, 16.762], [2.319, 8.926, 18.24], [10.417, 5.3, 17.848], [3.319, 6.037, 16.107], [4.727, 8.834, 14.974], [1.893, 6.945, 18.503], [3.839, 0.932, 21.712], [2.081, 8.569, 23.722], [4.186, 1.318, 19.559], [7.326, 7.261, 19.093], [7.329, 0.932, 21.713], [0.334, 3.652, 21.899], [5.579, 8.573, 23.728], [2.085, 4.766, 22.188], [9.082, 6.128, 23.668], [5.584, 3.326, 23.714], [8.247, 6.32, 13.929], [5.543, 1.458, 17.706], [0.405, 4.746, 15.332], [0.982, 8.096, 13.157], [5.403, 5.921, 14.856], [6.014, 2.279, 12.078], [3.665, 0.02, 18.07], [0.995, 0.009, 17.766], [5.986, 5.194, 20.021], [9.016, 6.829, 16.468], [6.325, 4.374, 17.442], [4.775, 7.303, 15.964], [3.782, 9.729, 13.699], [8.254, 3.854, 15.8], [6.002, 2.513, 19.901], [5.548, 3.901, 18.9], [8.114, 10.323, 14.99], [4.039, 4.699, 15.02], [2.662, 10.491, 14.817], [4.977, 3.288, 15.352], [1.949, 3.479, 18.85], [0.16, 2.664, 18.693], [1.04, 5.2, 13.733]]}, "structure_after_r2SCAN": {"cell_angstrom": [10.5, 10.5, 29.0], "elements": "O O Si O O O O O O Si Si O Si Si Si O O O Si O O O Si O O O Si Si O O Si O O O Si O Si O O Si O O O O O Si O Si O Si Si O O Si Si Si O O O O O Si O O O O Si Si O O O O Hf O O Hf Hf O O Hf O O O Hf O O O O O O O O O Hf O O O Hf Hf O O Hf O Hf O O Hf O Hf O Hf O O O Hf O Hf Hf O O O O O Hf Hf O Hf Hf Hf Hf O O O O O O Hf O O O O Hf O O O O O Al O O O O O O O Ge Al O O Ge Ge Ge O O Ge O Ge", "tags": "01111011100000101111101111100001011011100010001001100011011011101101010121122121111122211211222211222111122221212111122222112112111111221122222211111111111111111111111", "positions_angstrom": [[4.499, 5.243, 8.096], [2.239, 2.613, 9.364], [6.882, 3.586, 11.386], [7.59, 9.262, 13.915], [6.596, 0.972, 15.417], [5.368, 9.921, 7.926], [10.425, 4.472, 12.632], [9.283, 10.503, 11.256], [0.279, 6.234, 9.816], [0.792, 3.009, 8.747], [7.914, 2.068, 6.472], [8.447, 5.785, 8.606], [2.76, 0.124, 5.732], [0.438, 2.083, 5.962], [9.215, 6.565, 9.746], [2.792, 8.955, 5.319], [1.902, 4.505, 11.025], [9.083, 8.212, 9.668], [1.554, 6.058, 10.794], [8.416, 6.059, 11.034], [2.708, 7.122, 10.36], [0.823, 3.657, 5.577], [6.835, 6.318, 11.351], [5.704, 0.994, 9.942], [9.516, 8.201, 12.294], [8.41, 3.202, 11.613], [9.907, 0.676, 12.645], [3.788, 9.513, 8.12], [1.086, 4.467, 8.028], [6.609, 2.054, 5.467], [2.963, 7.455, 6.149], [5.872, 6.4, 10.038], [4.731, 3.863, 5.842], [3.553, 2.085, 11.408], [5.309, 4.975, 9.493], [4.02, 1.155, 5.314], [2.976, 3.34, 10.588], [1.132, 6.666, 12.234], [6.825, 7.772, 12.031], [8.201, 5.135, 7.149], [9.337, 1.757, 5.719], [6.716, 5.608, 6.58], [0.237, 1.948, 12.132], [8.079, 3.522, 7.176], [2.84, 0.066, 7.351], [6.01, 0.874, 8.342], [6.551, 3.908, 9.771], [5.057, 2.26, 6.0], [9.622, 5.495, 6.378], [10.012, 3.315, 11.595], [5.008, 1.314, 11.433], [3.342, 8.028, 7.626], [1.396, 0.926, 5.272], [5.08, 5.308, 6.567], [2.521, 8.692, 10.789], [7.374, 6.54, 19.977], [7.493, 1.018, 7.663], [0.895, 9.028, 10.7], [6.443, 4.969, 12.162], [1.676, 6.366, 6.166], [4.196, 4.346, 10.417], [8.032, 7.975, 13.109], [10.239, 3.24, 9.939], [4.261, 6.503, 5.769], [3.381, 9.557, 9.734], [0.966, 7.239, 14.462], [0.707, 5.04, 6.516], [9.78, 9.035, 10.862], [0.707, 1.94, 7.544], [0.28, 10.049, 13.482], [5.08, 1.998, 7.613], [4.779, 10.591, 12.419], [9.043, 5.283, 22.109], [9.035, 0.573, 19.854], [8.794, 5.747, 19.98], [3.792, 2.696, 23.214], [7.292, 2.697, 23.216], [1.36, 8.811, 16.392], [5.54, 6.645, 23.589], [0.225, 6.694, 19.458], [8.077, 2.48, 17.695], [5.554, 10.906, 19.997], [1.882, 10.318, 19.974], [7.486, 6.173, 15.697], [0.288, 9.419, 21.833], [9.044, 3.841, 23.638], [3.791, 9.418, 21.83], [9.182, 10.106, 16.033], [3.86, 3.878, 18.733], [3.795, 6.697, 21.631], [8.749, 1.198, 13.64], [2.644, 8.916, 12.444], [7.286, 9.417, 21.831], [9.036, 10.531, 22.116], [7.289, 6.699, 21.631], [9.037, 1.397, 23.588], [2.203, 2.405, 19.664], [6.666, 2.958, 16.281], [5.539, 10.535, 22.119], [7.296, 4.168, 21.822], [2.04, 3.838, 23.632], [1.176, 6.688, 16.509], [2.719, 4.938, 13.774], [5.274, 10.411, 16.9], [9.947, 8.45, 18.85], [0.292, 6.699, 21.629], [5.544, 5.285, 22.107], [5.54, 1.4, 23.595], [0.288, 7.942, 23.219], [1.782, 4.33, 17.07], [3.79, 7.943, 23.219], [6.458, 7.868, 16.428], [9.035, 9.087, 23.643], [7.011, 10.244, 17.879], [0.437, 1.249, 19.442], [1.697, 5.224, 19.95], [8.426, 8.719, 17.649], [0.29, 2.695, 23.213], [2.039, 6.643, 23.585], [3.794, 4.167, 21.821], [2.04, 1.396, 23.586], [0.287, 1.448, 21.63], [4.167, 8.667, 17.378], [7.265, 1.353, 19.242], [7.286, 7.942, 23.22], [0.132, 2.128, 15.703], [0.825, 10.772, 15.641], [2.039, 10.53, 22.114], [10.109, 3.714, 16.709], [2.269, 9.349, 18.167], [10.352, 5.728, 17.789], [3.308, 6.422, 16.069], [4.641, 9.198, 14.935], [1.853, 7.365, 18.424], [3.797, 1.448, 21.632], [2.039, 9.086, 23.642], [4.152, 1.779, 19.451], [7.295, 7.776, 19.043], [7.287, 1.448, 21.632], [0.292, 4.168, 21.819], [5.537, 9.09, 23.648], [2.043, 5.282, 22.107], [9.04, 6.645, 23.587], [5.542, 3.843, 23.634], [8.193, 6.626, 13.917], [5.511, 1.88, 17.606], [0.301, 5.09, 15.282], [0.917, 8.336, 13.102], [5.357, 6.328, 14.778], [6.046, 2.394, 12.041], [3.624, 0.455, 17.974], [0.942, 0.422, 17.674], [5.945, 5.689, 19.919], [8.927, 7.238, 16.44], [6.305, 4.815, 17.34], [4.726, 7.694, 15.933], [3.688, 9.997, 13.648], [8.2, 4.233, 15.723], [5.981, 2.993, 19.776], [5.51, 4.39, 18.809], [8.033, 10.654, 14.843], [4.014, 5.099, 14.966], [2.546, 10.84, 14.663], [4.949, 3.686, 15.281], [1.918, 3.945, 18.767], [0.131, 3.1, 18.622], [0.982, 5.468, 13.708]]}, "run_times": ["melt and quench of 2 cells with the learned potential PET-MAD, 64 runs (167 atoms): 1,915 to 5,042 s each on 4 vCPUs (AMD EPYC, Intel Xeon).", "r²SCAN relaxation, 128 runs (167 atoms): 102 to 1,306 s each on 16 vCPUs (AMD EPYC, Intel Xeon).", "HSE06 single point, 4 runs (167 atoms): 376 to 426 s each on 16 vCPUs (AMD EPYC)."]}